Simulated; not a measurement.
{"material": "amorphous Si₀.₇Ho₀.₃O₁.₈₅ on GaN", "family": "amorphous insulators on GaN and silicon carbide", "design": {"channel": "GaN", "host": "Si", "guest": "Ho", "share": 0.3, "nitrogen": 0}, "what": "one periodic stack of amorphous Si₀.₇Ho₀.₃O₁.₈₅ and GaN(0001), with two interfaces", "formula": "Ga120Ho12H18N120O83Si28", "method": "Quenched from the melt with the learned potential PET-MAD, and partly relaxed in r²SCAN (our DFT code) with the channel's inner planes held. The barriers use this stack's line-up, HSE06 edges for the channel, and dielectric-dependent PBE0 edges for the vibrating glass. The channel is two mirrored halves, whose backs are capped with hydrogen and face each other across a gap.", "check_against_measurements": {"summary": "Barriers for holes were compared with 18 photoemission values from three groups, mostly of simple oxides on GaN. A change of insulator within one group's values was 0.63 eV off, against 1.03 eV for predicting no change, but among the metal oxides alone it was hardly better than predicting no change. Barriers for electrons failed the same check (1.6 eV off, no better than no change), and oxynitrides, the interface's own dipole and the other properties are unchecked.", "properties": {"barrier for holes": {"bar": "missed, with an error in a change of 0.63 eV, where 0.5 was allowed and predicting no change gives 1.03", "least_change_taken_as_resolved": "0.65 eV"}}, "failed": {"barrier for electrons": "an error in a change of 1.63 eV, against a bar of 0.50 and 1.60 for predicting no change"}}, "known_limit": "Against 12 measured cases on GaN and SiC, ten of this method's conduction edges were within about 0.8 eV, as often high as low. MgO's was about 3 eV too low, and that of an oxide of Al and Ti 1.5 eV too high. So a change in the barrier for electrons between insulators was no better than predicting none. Where our DFT code holds a lanthanide's 4f shell in the core, it uses pslibrary's PAW files with an added f projector. That projector was set by agreement with VASP, so a repeat in VASP isn't wholly independent.", "caveats": ["The learned potential treated Ho as Y. DFT has Ho with its 4f shell in the core, so the edges leave out any 4f levels.", "By our own rule, a cell is partly crystallised if its cations' strongest Bragg peak is over half a perfect crystal's. Glassy ones have 0.15 to 0.4 of it, and some lie between.", "The hybrid's gaps of these glasses can miss those of real films by about 2 eV either way. Silica's is 9.9 eV against a measured 8.9 (Afanas'ev and Stesmans, 2000), and MgO's barriers on GaN are 2.3 eV for holes and 0.1 for electrons, against a measured 1.2 and 2.8 (Supardan and colleagues, 2019)."], "against_photoemission": "This very pair wasn't compared. In the check's SiO₂ on GaN, the barrier for holes is within 0.1 eV of the median of 2 series of measurements (whose values span 1.2 eV). This design may miss by another amount.", "quench_ps": 13.8, "partly_crystallised": false, "strongest_bragg_peak_of_the_cations": 0.202, "barriers_ev": {"electrons": 2.948, "holes": 1.928}, "r2scan_gap_at_one_k_point_ev": 1.908, "largest_force_left_ev_angstrom": 0.137, "structure_from_learned_potential": {"lattice_angstrom": [[9.567, 5.524, 0.0], [-9.567, 5.524, 0.0], [0.0, 0.0, 48.182]], "sites_fractional": [["Ga", 0.007, 0.5008, 0.5838], ["Ga", 0.1678, 0.8395, 0.5833], ["Ga", 0.9989, 0.0016, 0.5811], ["Ga", 0.1659, 0.3258, 0.5823], ["Ga", 0.339, 0.673, 0.5843], ["Ga", 0.3402, 0.1713, 0.5823], ["Ga", 0.5041, 0.5031, 0.5838], ["Ga", 0.6695, 0.8363, 0.5797], ["Ga", 0.5036, 0.0048, 0.5795], ["Ga", 0.667, 0.3349, 0.5832], ["Ga", 0.8329, 0.6697, 0.5835], ["Ga", 0.8341, 0.1694, 0.5814], ["N", 0.1713, 0.6724, 0.5704], ["N", 0.3339, 0.001, 0.5689], ["N", 0.17, 0.1648, 0.5682], ["N", 0.334, 0.5002, 0.5714], ["N", 0.5011, 0.8348, 0.5684], ["N", 0.5065, 0.3416, 0.5687], ["N", 0.668, 0.6668, 0.5686], ["N", 0.8334, 0.0033, 0.5678], ["N", 0.669, 0.1728, 0.5673], ["N", 0.8379, 0.5034, 0.5714], ["N", 0.9981, 0.833, 0.5694], ["N", 0.0041, 0.3348, 0.5691], ["Ga", 0.1676, 0.6678, 0.5294], ["Ga", 0.3327, 1.0, 0.5284], ["Ga", 0.1674, 0.1666, 0.5282], ["Ga", 0.3337, 0.5001, 0.5295], ["Ga", 0.4995, 0.8329, 0.5281], ["Ga", 0.5013, 0.3347, 0.5286], ["Ga", 0.6668, 0.6657, 0.5283], ["Ga", 0.8335, 0.0008, 0.5278], ["Ga", 0.6673, 0.1681, 0.5278], ["Ga", 0.8339, 0.5003, 0.5295], ["Ga", 0.9996, 0.8329, 0.5287], ["Ga", 0.0006, 0.3338, 0.5286], ["N", 0.0, 0.5, 0.5151], ["N", 0.1667, 0.8333, 0.5151], ["N", 0.0, 0.0, 0.5151], ["N", 0.1667, 0.3333, 0.5151], ["N", 0.3333, 0.6667, 0.5151], ["N", 0.3333, 0.1667, 0.5151], ["N", 0.5, 0.5, 0.5151], ["N", 0.6667, 0.8333, 0.5151], ["N", 0.5, 0.0, 0.5151], ["N", 0.6667, 0.3333, 0.5151], ["N", 0.8333, 0.6667, 0.5151], ["N", 0.8333, 0.1667, 0.5151], ["Ga", 0.0, 0.5, 0.4745], ["Ga", 0.1667, 0.8333, 0.4745], ["Ga", 0.0, 0.0, 0.4745], ["Ga", 0.1667, 0.3333, 0.4745], ["Ga", 0.3333, 0.6667, 0.4745], ["Ga", 0.3333, 0.1667, 0.4745], ["Ga", 0.5, 0.5, 0.4745], ["Ga", 0.6667, 0.8333, 0.4745], ["Ga", 0.5, 0.0, 0.4745], ["Ga", 0.6667, 0.3333, 0.4745], ["Ga", 0.8333, 0.6667, 0.4745], ["Ga", 0.8333, 0.1667, 0.4745], ["N", 0.1667, 0.6667, 0.4612], ["N", 0.3333, 1.0, 0.4612], ["N", 0.1667, 0.1667, 0.4612], ["N", 0.3333, 0.5, 0.4612], ["N", 0.5, 0.8333, 0.4612], ["N", 0.5, 0.3333, 0.4612], ["N", 0.6667, 0.6667, 0.4612], ["N", 0.8333, 1.0, 0.4612], ["N", 0.6667, 0.1667, 0.4612], ["N", 0.8333, 0.5, 0.4612], ["N", 0.0, 0.8333, 0.4612], ["N", 1.0, 0.3333, 0.4612], ["Ga", 0.1667, 0.6667, 0.4206], ["Ga", 0.3333, 1.0, 0.4206], ["Ga", 0.1667, 0.1667, 0.4206], ["Ga", 0.3333, 0.5, 0.4206], ["Ga", 0.5, 0.8333, 0.4206], ["Ga", 0.5, 0.3333, 0.4206], ["Ga", 0.6667, 0.6667, 0.4206], ["Ga", 0.8333, 1.0, 0.4206], ["Ga", 0.6667, 0.1667, 0.4206], ["Ga", 0.8333, 0.5, 0.4206], ["Ga", 0.0, 0.8333, 0.4206], ["Ga", 1.0, 0.3333, 0.4206], ["N", 0.0, 0.5, 0.4073], ["N", 0.1667, 0.8333, 0.4073], ["N", 0.0, 0.0, 0.4073], ["N", 0.1667, 0.3333, 0.4073], ["N", 0.3333, 0.6667, 0.4073], ["N", 0.3333, 0.1667, 0.4073], ["N", 0.5, 0.5, 0.4073], ["N", 0.6667, 0.8333, 0.4073], ["N", 0.5, 0.0, 0.4073], ["N", 0.6667, 0.3333, 0.4073], ["N", 0.8333, 0.6667, 0.4073], ["N", 0.8333, 0.1667, 0.4073], ["Ga", 0.0, 0.5, 0.3667], ["Ga", 0.1667, 0.8333, 0.3667], ["Ga", 0.0, 0.0, 0.3667], ["Ga", 0.1667, 0.3333, 0.3667], ["Ga", 0.3333, 0.6667, 0.3667], ["Ga", 0.3333, 0.1667, 0.3667], ["Ga", 0.5, 0.5, 0.3667], ["Ga", 0.6667, 0.8333, 0.3667], ["Ga", 0.5, 0.0, 0.3667], ["Ga", 0.6667, 0.3333, 0.3667], ["Ga", 0.8333, 0.6667, 0.3667], ["Ga", 0.8333, 0.1667, 0.3667], ["N", 0.1667, 0.6667, 0.3534], ["N", 0.3333, 1.0, 0.3534], ["N", 0.1667, 0.1667, 0.3534], ["N", 0.3333, 0.5, 0.3534], ["N", 0.5, 0.8333, 0.3534], ["N", 0.5, 0.3333, 0.3534], ["N", 0.6667, 0.6667, 0.3534], ["N", 0.8333, 1.0, 0.3534], ["N", 0.6667, 0.1667, 0.3534], ["N", 0.8333, 0.5, 0.3534], ["N", 0.0, 0.8333, 0.3534], ["N", 1.0, 0.3333, 0.3534], ["H", 0.3333, 1.0, 0.3323], ["H", 0.1667, 0.1667, 0.3323], ["H", 0.3333, 0.5, 0.3323], ["H", 0.5, 0.8333, 0.3323], ["H", 0.6667, 0.6667, 0.3323], ["H", 0.6667, 0.1667, 0.3323], ["H", 0.8333, 0.5, 0.3323], ["H", 0.0, 0.8333, 0.3323], ["H", 1.0, 0.3333, 0.3323], ["Ga", 0.9959, 0.4975, 0.9988], ["Ga", 0.1678, 0.8299, 0.0009], ["Ga", 0.9956, 0.9978, 0.998], ["Ga", 0.1728, 0.3573, 0.9999], ["Ga", 0.3249, 0.6481, 0.9997], ["Ga", 0.3157, 0.1546, 0.9997], ["Ga", 0.5039, 0.5008, 0.0012], ["Ga", 0.67, 0.8315, 0.003], ["Ga", 0.4989, 0.9975, 0.9996], ["Ga", 0.6605, 0.329, 0.0014], ["Ga", 0.8346, 0.6651, 0.9998], ["Ga", 0.8302, 0.1677, 0.0006], ["N", 0.1638, 0.6624, 0.0131], ["N", 0.3326, 0.9975, 0.0135], ["N", 0.1576, 0.1746, 0.0114], ["N", 0.3416, 0.4992, 0.0163], ["N", 0.4952, 0.8241, 0.0109], ["N", 0.4896, 0.3228, 0.0122], ["N", 0.6743, 0.6702, 0.0148], ["N", 0.8307, 0.0028, 0.0136], ["N", 0.6621, 0.1633, 0.0141], ["N", 0.8304, 0.4979, 0.0135], ["N", 0.0024, 0.8346, 0.0128], ["N", 0.9984, 0.3351, 0.0133], ["Ga", 0.1658, 0.6658, 0.0537], ["Ga", 0.3335, 0.0, 0.0539], ["Ga", 0.1651, 0.1682, 0.0529], ["Ga", 0.3342, 0.4996, 0.0553], ["Ga", 0.4986, 0.8317, 0.0534], ["Ga", 0.4982, 0.3315, 0.0534], ["Ga", 0.668, 0.6669, 0.0547], ["Ga", 0.834, 0.0012, 0.0541], ["Ga", 0.6662, 0.1663, 0.0541], ["Ga", 0.8337, 0.5002, 0.0538], ["Ga", 0.0002, 0.8337, 0.0534], ["Ga", 0.0002, 0.3339, 0.0538], ["N", 0.0, 0.5, 0.0672], ["N", 0.1667, 0.8333, 0.0672], ["N", 0.0, 0.0, 0.0672], ["N", 0.1667, 0.3333, 0.0672], ["N", 0.3333, 0.6667, 0.0672], ["N", 0.3333, 0.1667, 0.0672], ["N", 0.5, 0.5, 0.0672], ["N", 0.6667, 0.8333, 0.0672], ["N", 0.5, 0.0, 0.0672], ["N", 0.6667, 0.3333, 0.0672], ["N", 0.8333, 0.6667, 0.0672], ["N", 0.8333, 0.1667, 0.0672], ["Ga", 0.0, 0.5, 0.1078], ["Ga", 0.1667, 0.8333, 0.1078], ["Ga", 0.0, 0.0, 0.1078], ["Ga", 0.1667, 0.3333, 0.1078], ["Ga", 0.3333, 0.6667, 0.1078], ["Ga", 0.3333, 0.1667, 0.1078], ["Ga", 0.5, 0.5, 0.1078], ["Ga", 0.6667, 0.8333, 0.1078], ["Ga", 0.5, 0.0, 0.1078], ["Ga", 0.6667, 0.3333, 0.1078], ["Ga", 0.8333, 0.6667, 0.1078], ["Ga", 0.8333, 0.1667, 0.1078], ["N", 0.1667, 0.6667, 0.1211], ["N", 0.3333, 1.0, 0.1211], ["N", 0.1667, 0.1667, 0.1211], ["N", 0.3333, 0.5, 0.1211], ["N", 0.5, 0.8333, 0.1211], ["N", 0.5, 0.3333, 0.1211], ["N", 0.6667, 0.6667, 0.1211], ["N", 0.8333, 1.0, 0.1211], ["N", 0.6667, 0.1667, 0.1211], ["N", 0.8333, 0.5, 0.1211], ["N", 0.0, 0.8333, 0.1211], ["N", 1.0, 0.3333, 0.1211], ["Ga", 0.1667, 0.6667, 0.1617], ["Ga", 0.3333, 1.0, 0.1617], ["Ga", 0.1667, 0.1667, 0.1617], ["Ga", 0.3333, 0.5, 0.1617], ["Ga", 0.5, 0.8333, 0.1617], ["Ga", 0.5, 0.3333, 0.1617], ["Ga", 0.6667, 0.6667, 0.1617], ["Ga", 0.8333, 1.0, 0.1617], ["Ga", 0.6667, 0.1667, 0.1617], ["Ga", 0.8333, 0.5, 0.1617], ["Ga", 0.0, 0.8333, 0.1617], ["Ga", 1.0, 0.3333, 0.1617], ["N", 0.0, 0.5, 0.175], ["N", 0.1667, 0.8333, 0.175], ["N", 0.0, 0.0, 0.175], ["N", 0.1667, 0.3333, 0.175], ["N", 0.3333, 0.6667, 0.175], ["N", 0.3333, 0.1667, 0.175], ["N", 0.5, 0.5, 0.175], ["N", 0.6667, 0.8333, 0.175], ["N", 0.5, 0.0, 0.175], ["N", 0.6667, 0.3333, 0.175], ["N", 0.8333, 0.6667, 0.175], ["N", 0.8333, 0.1667, 0.175], ["Ga", 0.0, 0.5, 0.2156], ["Ga", 0.1667, 0.8333, 0.2156], ["Ga", 0.0, 0.0, 0.2156], ["Ga", 0.1667, 0.3333, 0.2156], ["Ga", 0.3333, 0.6667, 0.2156], ["Ga", 0.3333, 0.1667, 0.2156], ["Ga", 0.5, 0.5, 0.2156], ["Ga", 0.6667, 0.8333, 0.2156], ["Ga", 0.5, 0.0, 0.2156], ["Ga", 0.6667, 0.3333, 0.2156], ["Ga", 0.8333, 0.6667, 0.2156], ["Ga", 0.8333, 0.1667, 0.2156], ["N", 0.1667, 0.6667, 0.2289], ["N", 0.3333, 1.0, 0.2289], ["N", 0.1667, 0.1667, 0.2289], ["N", 0.3333, 0.5, 0.2289], ["N", 0.5, 0.8333, 0.2289], ["N", 0.5, 0.3333, 0.2289], ["N", 0.6667, 0.6667, 0.2289], ["N", 0.8333, 1.0, 0.2289], ["N", 0.6667, 0.1667, 0.2289], ["N", 0.8333, 0.5, 0.2289], ["N", 0.0, 0.8333, 0.2289], ["N", 1.0, 0.3333, 0.2289], ["H", 0.3333, 1.0, 0.2501], ["H", 0.1667, 0.1667, 0.2501], ["H", 0.3333, 0.5, 0.2501], ["H", 0.5, 0.8333, 0.2501], ["H", 0.6667, 0.6667, 0.2501], ["H", 0.6667, 0.1667, 0.2501], ["H", 0.8333, 0.5, 0.2501], ["H", 0.0, 0.8333, 0.2501], ["H", 1.0, 0.3333, 0.2501], ["O", 0.9885, 0.7349, 0.7595], ["O", 0.0374, 0.5126, 0.6215], ["Si", 0.5989, 0.4587, 0.8593], ["O", 0.7138, 0.2121, 0.8687], ["O", 0.3583, 0.4737, 0.7179], ["Si", 0.4487, 0.4998, 0.7459], ["Si", 0.4409, 0.1487, 0.8318], ["O", 0.9579, 0.4732, 0.9594], ["O", 0.3158, 0.9402, 0.6638], ["O", 0.3429, 0.5032, 0.7692], ["Si", 0.1795, 0.9417, 0.9451], ["O", 0.8273, 0.1285, 0.7081], ["O", 0.7948, 0.8364, 0.8461], ["O", 0.6619, 0.4806, 0.8893], ["Si", 0.9614, 0.1264, 0.6957], ["Si", 0.3654, 0.1797, 0.9087], ["Ho", 0.3118, 0.4077, 0.8994], ["Si", 0.6728, 0.172, 0.6304], ["O", 0.3638, 0.7921, 0.9263], ["O", 0.3759, 0.2001, 0.6182], ["O", 0.1799, 0.0902, 0.6534], ["O", 0.5008, 0.0014, 0.9622], ["O", 0.0834, 0.9723, 0.7906], ["O", 0.2033, 0.0589, 0.9676], ["O", 0.6542, 0.7292, 0.6659], ["O", 0.3219, 0.4576, 0.8204], ["Ho", 0.9733, 0.6274, 0.6492], ["O", 0.0934, 0.4123, 0.7968], ["Si", 0.611, 0.7495, 0.915], ["O", 0.176, 0.6582, 0.6701], ["O", 0.47, 0.4983, 0.8625], ["O", 0.9809, 0.0187, 0.6181], ["Si", 0.673, 0.6862, 0.6345], ["O", 0.8554, 0.2425, 0.8231], ["Si", 0.2869, 0.8071, 0.686], ["O", 0.6649, 0.8119, 0.6177], ["O", 0.4883, 0.5901, 0.9154], ["O", 0.5997, 0.0359, 0.9114], ["O", 0.3632, 0.6839, 0.6228], ["O", 0.2627, 0.1883, 0.8862], ["O", 0.296, 0.3851, 0.6683], ["Si", 0.0778, 0.1443, 0.6383], ["O", 0.7124, 0.5678, 0.837], ["Si", 0.9703, 0.4058, 0.8169], ["Ho", 0.2057, 0.5063, 0.6456], ["Ho", 0.1676, 0.6176, 0.9354], ["O", 0.576, 0.1375, 0.8211], ["O", 0.3416, 0.0217, 0.8521], ["O", 0.2866, 0.0121, 0.919], ["O", 0.6147, 0.4188, 0.6865], ["Si", 0.7664, 0.507, 0.7011], ["O", 0.3002, 0.5899, 0.8635], ["O", 0.6201, 0.8178, 0.8848], ["Si", 0.9506, 0.8442, 0.775], ["Si", 0.4068, 0.5742, 0.8429], ["O", 0.8103, 0.6736, 0.624], ["O", 0.2683, 0.1021, 0.7517], ["O", 0.3508, 0.145, 0.8046], ["O", 0.6087, 0.8467, 0.9403], ["Si", 0.1411, 0.5494, 0.8736], ["O", 0.9889, 0.7748, 0.8473], ["O", 0.4704, 0.3625, 0.7507], ["O", 0.6824, 0.3414, 0.9629], ["O", 0.8143, 0.1823, 0.6187], ["Si", 0.5117, 0.9206, 0.9354], ["Si", 0.2261, 0.1168, 0.7837], ["Ho", 0.8029, 0.5378, 0.7706], ["Si", 0.8414, 0.7294, 0.8337], ["O", 0.7847, 0.3106, 0.9179], ["O", 0.938, 0.971, 0.6993], ["O", 0.8639, 0.4704, 0.6811], ["O", 0.7689, 0.4334, 0.7308], ["O", 0.1076, 0.2484, 0.7102], ["O", 0.5396, 0.5426, 0.966], ["O", 0.155, 0.2966, 0.6211], ["Si", 0.7067, 0.1476, 0.8382], ["O", 0.7574, 0.7473, 0.9208], ["O", 0.5142, 0.305, 0.8454], ["O", 0.842, 0.7401, 0.7992], ["O", 0.8429, 0.661, 0.9609], ["O", 0.1909, 0.2421, 0.7864], ["O", 0.1734, 0.8093, 0.9615], ["Si", 0.2324, 0.4019, 0.7921], ["O", 0.0387, 0.4763, 0.8474], ["O", 0.2233, 0.8288, 0.7139], ["O", 0.5282, 0.7253, 0.8335], ["O", 0.5405, 0.0241, 0.6171], ["Ho", 0.6228, 0.4813, 0.9343], ["O", 0.0298, 0.8707, 0.9276], ["Si", 0.4081, 0.2128, 0.7332], ["O", 0.5395, 0.5304, 0.6239], ["Ho", 0.1593, 0.8871, 0.8744], ["O", 0.826, 0.1974, 0.9634], ["O", 0.2213, 0.5164, 0.9709], ["O", 0.0497, 0.8303, 0.6702], ["Ho", 0.4596, 0.3304, 0.6517], ["O", 0.5211, 0.2121, 0.9015], ["O", 0.3379, 0.2316, 0.7041], ["Ho", 0.0476, 0.8569, 0.7167], ["Si", 0.2686, 0.3329, 0.7001], ["O", 0.392, 0.3053, 0.9299], ["O", 0.9924, 0.1718, 0.6627], ["O", 0.1361, 0.6811, 0.8871], ["Ho", 0.704, 0.2277, 0.703], ["O", 0.8874, 0.919, 0.9659], ["O", 0.6637, 0.3113, 0.6223], ["O", 0.6469, 0.1271, 0.6626], ["O", 0.5997, 0.6356, 0.7444], ["Ho", 0.7251, 0.7949, 0.7127], ["Si", 0.8148, 0.3259, 0.951], ["Si", 0.6545, 0.1903, 0.8997], ["O", 0.883, 0.8869, 0.7503], ["Ho", 0.5343, 0.8664, 0.6474], ["O", 0.4368, 0.8125, 0.6869], ["Si", 0.6567, 0.8452, 0.8521], ["Si", 0.1779, 0.9394, 0.6505], ["O", 0.8945, 0.476, 0.8009], ["Si", 0.8786, 0.8039, 0.9444], ["O", 0.516, 0.1625, 0.727], ["O", 0.142, 0.8524, 0.6212], ["O", 0.682, 0.9928, 0.8422], ["O", 0.1338, 0.4561, 0.9012], ["O", 0.8289, 0.6733, 0.7063]]}, "structure_after_r2scan": {"lattice_angstrom": [[9.567, 5.524, 0.0], [-9.567, 5.524, 0.0], [0.0, 0.0, 48.182]], "sites_fractional": [["Ga", 0.0067, 0.5001, 0.5838], ["Ga", 0.1673, 0.8383, 0.5831], ["Ga", 0.9991, 0.001, 0.5809], ["Ga", 0.1653, 0.3244, 0.5824], ["Ga", 0.3385, 0.6719, 0.5841], ["Ga", 0.3404, 0.1712, 0.5823], ["Ga", 0.5039, 0.5016, 0.5839], ["Ga", 0.6695, 0.8353, 0.5802], ["Ga", 0.5034, 0.0039, 0.5795], ["Ga", 0.667, 0.3339, 0.5833], ["Ga", 0.8329, 0.6689, 0.5835], ["Ga", 0.8336, 0.1684, 0.5815], ["N", 0.1712, 0.6716, 0.5702], ["N", 0.334, 0.0007, 0.5689], ["N", 0.1701, 0.1644, 0.5682], ["N", 0.3339, 0.4992, 0.5715], ["N", 0.5016, 0.8341, 0.5685], ["N", 0.5072, 0.3412, 0.5687], ["N", 0.6677, 0.6661, 0.5688], ["N", 0.8329, 0.0023, 0.5679], ["N", 0.6689, 0.1721, 0.5674], ["N", 0.8378, 0.5028, 0.5714], ["N", 0.9978, 0.8323, 0.5693], ["N", 0.0038, 0.334, 0.5692], ["Ga", 0.1676, 0.6676, 0.5294], ["Ga", 0.3328, 0.0001, 0.5285], ["Ga", 0.1675, 0.1666, 0.5283], ["Ga", 0.3337, 0.4999, 0.5296], ["Ga", 0.4996, 0.8329, 0.5282], ["Ga", 0.5015, 0.3348, 0.5287], ["Ga", 0.6668, 0.6657, 0.5285], ["Ga", 0.8333, 0.0008, 0.528], ["Ga", 0.6674, 0.1681, 0.5278], ["Ga", 0.8339, 0.5003, 0.5296], ["Ga", 0.9994, 0.8328, 0.5287], ["Ga", 0.0006, 0.3337, 0.5287], ["N", 0.0, 0.5, 0.5151], ["N", 0.1667, 0.8333, 0.5151], ["N", 0.0, 0.0, 0.5151], ["N", 0.1667, 0.3333, 0.5151], ["N", 0.3333, 0.6667, 0.5151], ["N", 0.3333, 0.1667, 0.5151], ["N", 0.5, 0.5, 0.5151], ["N", 0.6667, 0.8333, 0.5151], ["N", 0.5, 0.0, 0.5151], ["N", 0.6667, 0.3333, 0.5151], ["N", 0.8333, 0.6667, 0.5151], ["N", 0.8333, 0.1667, 0.5151], ["Ga", 0.0, 0.5, 0.4745], ["Ga", 0.1667, 0.8333, 0.4745], ["Ga", 0.0, 0.0, 0.4745], ["Ga", 0.1667, 0.3333, 0.4745], ["Ga", 0.3333, 0.6667, 0.4745], ["Ga", 0.3333, 0.1667, 0.4745], ["Ga", 0.5, 0.5, 0.4745], ["Ga", 0.6667, 0.8333, 0.4745], ["Ga", 0.5, 0.0, 0.4745], ["Ga", 0.6667, 0.3333, 0.4745], ["Ga", 0.8333, 0.6667, 0.4745], ["Ga", 0.8333, 0.1667, 0.4745], ["N", 0.1667, 0.6667, 0.4612], ["N", 0.3333, 1.0, 0.4612], ["N", 0.1667, 0.1667, 0.4612], ["N", 0.3333, 0.5, 0.4612], ["N", 0.5, 0.8333, 0.4612], ["N", 0.5, 0.3333, 0.4612], ["N", 0.6667, 0.6667, 0.4612], ["N", 0.8333, 1.0, 0.4612], ["N", 0.6667, 0.1667, 0.4612], ["N", 0.8333, 0.5, 0.4612], ["N", 0.0, 0.8333, 0.4612], ["N", 1.0, 0.3333, 0.4612], ["Ga", 0.1667, 0.6667, 0.4206], ["Ga", 0.3333, 1.0, 0.4206], ["Ga", 0.1667, 0.1667, 0.4206], ["Ga", 0.3333, 0.5, 0.4206], ["Ga", 0.5, 0.8333, 0.4206], ["Ga", 0.5, 0.3333, 0.4206], ["Ga", 0.6667, 0.6667, 0.4206], ["Ga", 0.8333, 1.0, 0.4206], ["Ga", 0.6667, 0.1667, 0.4206], ["Ga", 0.8333, 0.5, 0.4206], ["Ga", 0.0, 0.8333, 0.4206], ["Ga", 1.0, 0.3333, 0.4206], ["N", 0.0, 0.5, 0.4073], ["N", 0.1667, 0.8333, 0.4073], ["N", 0.0, 0.0, 0.4073], ["N", 0.1667, 0.3333, 0.4073], ["N", 0.3333, 0.6667, 0.4073], ["N", 0.3333, 0.1667, 0.4073], ["N", 0.5, 0.5, 0.4073], ["N", 0.6667, 0.8333, 0.4073], ["N", 0.5, 0.0, 0.4073], ["N", 0.6667, 0.3333, 0.4073], ["N", 0.8333, 0.6667, 0.4073], ["N", 0.8333, 0.1667, 0.4073], ["Ga", 0.0, 0.5, 0.3667], ["Ga", 0.1667, 0.8333, 0.3667], ["Ga", 0.0, 0.0, 0.3667], ["Ga", 0.1667, 0.3333, 0.3667], ["Ga", 0.3333, 0.6667, 0.3667], ["Ga", 0.3333, 0.1667, 0.3667], ["Ga", 0.5, 0.5, 0.3667], ["Ga", 0.6667, 0.8333, 0.3667], ["Ga", 0.5, 0.0, 0.3667], ["Ga", 0.6667, 0.3333, 0.3667], ["Ga", 0.8333, 0.6667, 0.3667], ["Ga", 0.8333, 0.1667, 0.3667], ["N", 0.1667, 0.6667, 0.3534], ["N", 0.3333, 1.0, 0.3534], ["N", 0.1667, 0.1667, 0.3534], ["N", 0.3333, 0.5, 0.3534], ["N", 0.5, 0.8333, 0.3534], ["N", 0.5, 0.3333, 0.3534], ["N", 0.6667, 0.6667, 0.3534], ["N", 0.8333, 1.0, 0.3534], ["N", 0.6667, 0.1667, 0.3534], ["N", 0.8333, 0.5, 0.3534], ["N", 0.0, 0.8333, 0.3534], ["N", 1.0, 0.3333, 0.3534], ["H", 0.3333, 1.0, 0.3323], ["H", 0.1667, 0.1667, 0.3323], ["H", 0.3333, 0.5, 0.3323], ["H", 0.5, 0.8333, 0.3323], ["H", 0.6667, 0.6667, 0.3323], ["H", 0.6667, 0.1667, 0.3323], ["H", 0.8333, 0.5, 0.3323], ["H", 0.0, 0.8333, 0.3323], ["H", 1.0, 0.3333, 0.3323], ["Ga", 0.997, 0.4964, 0.9982], ["Ga", 0.1675, 0.8281, 0.0003], ["Ga", 0.9932, 0.9947, 0.9988], ["Ga", 0.173, 0.3544, 0.0005], ["Ga", 0.3278, 0.6495, 0.9991], ["Ga", 0.3153, 0.1528, 0.9996], ["Ga", 0.5044, 0.5007, 0.001], ["Ga", 0.6802, 0.8327, 0.9995], ["Ga", 0.5002, 0.9952, 0.9991], ["Ga", 0.6602, 0.3272, 0.0011], ["Ga", 0.8332, 0.6608, 0.0003], ["Ga", 0.8309, 0.1674, 0.0008], ["N", 0.1645, 0.6618, 0.0128], ["N", 0.3328, 0.9956, 0.013], ["N", 0.158, 0.1726, 0.0117], ["N", 0.3412, 0.4988, 0.016], ["N", 0.5011, 0.824, 0.01], ["N", 0.4897, 0.3218, 0.0121], ["N", 0.6743, 0.669, 0.0146], ["N", 0.833, 0.0046, 0.0142], ["N", 0.6619, 0.162, 0.014], ["N", 0.831, 0.4948, 0.0135], ["N", 0.0021, 0.8324, 0.0127], ["N", 0.9997, 0.3353, 0.0131], ["Ga", 0.1659, 0.6657, 0.0535], ["Ga", 0.3337, 0.9996, 0.0536], ["Ga", 0.1651, 0.168, 0.0532], ["Ga", 0.3343, 0.4999, 0.0551], ["Ga", 0.5003, 0.8315, 0.0526], ["Ga", 0.4982, 0.3315, 0.0534], ["Ga", 0.668, 0.6676, 0.0543], ["Ga", 0.8333, 0.0008, 0.0542], ["Ga", 0.6658, 0.1659, 0.054], ["Ga", 0.8336, 0.4998, 0.0538], ["Ga", 0.0002, 0.8332, 0.0535], ["Ga", 0.0001, 0.334, 0.0538], ["N", 0.0, 0.5, 0.0672], ["N", 0.1667, 0.8333, 0.0672], ["N", 0.0, 0.0, 0.0672], ["N", 0.1667, 0.3333, 0.0672], ["N", 0.3333, 0.6667, 0.0672], ["N", 0.3333, 0.1667, 0.0672], ["N", 0.5, 0.5, 0.0672], ["N", 0.6667, 0.8333, 0.0672], ["N", 0.5, 0.0, 0.0672], ["N", 0.6667, 0.3333, 0.0672], ["N", 0.8333, 0.6667, 0.0672], ["N", 0.8333, 0.1667, 0.0672], ["Ga", 0.0, 0.5, 0.1078], ["Ga", 0.1667, 0.8333, 0.1078], ["Ga", 0.0, 0.0, 0.1078], ["Ga", 0.1667, 0.3333, 0.1078], ["Ga", 0.3333, 0.6667, 0.1078], ["Ga", 0.3333, 0.1667, 0.1078], ["Ga", 0.5, 0.5, 0.1078], ["Ga", 0.6667, 0.8333, 0.1078], ["Ga", 0.5, 0.0, 0.1078], ["Ga", 0.6667, 0.3333, 0.1078], ["Ga", 0.8333, 0.6667, 0.1078], ["Ga", 0.8333, 0.1667, 0.1078], ["N", 0.1667, 0.6667, 0.1211], ["N", 0.3333, 1.0, 0.1211], ["N", 0.1667, 0.1667, 0.1211], ["N", 0.3333, 0.5, 0.1211], ["N", 0.5, 0.8333, 0.1211], ["N", 0.5, 0.3333, 0.1211], ["N", 0.6667, 0.6667, 0.1211], ["N", 0.8333, 1.0, 0.1211], ["N", 0.6667, 0.1667, 0.1211], ["N", 0.8333, 0.5, 0.1211], ["N", 0.0, 0.8333, 0.1211], ["N", 1.0, 0.3333, 0.1211], ["Ga", 0.1667, 0.6667, 0.1617], ["Ga", 0.3333, 1.0, 0.1617], ["Ga", 0.1667, 0.1667, 0.1617], ["Ga", 0.3333, 0.5, 0.1617], ["Ga", 0.5, 0.8333, 0.1617], ["Ga", 0.5, 0.3333, 0.1617], ["Ga", 0.6667, 0.6667, 0.1617], ["Ga", 0.8333, 1.0, 0.1617], ["Ga", 0.6667, 0.1667, 0.1617], ["Ga", 0.8333, 0.5, 0.1617], ["Ga", 0.0, 0.8333, 0.1617], ["Ga", 1.0, 0.3333, 0.1617], ["N", 0.0, 0.5, 0.175], ["N", 0.1667, 0.8333, 0.175], ["N", 0.0, 0.0, 0.175], ["N", 0.1667, 0.3333, 0.175], ["N", 0.3333, 0.6667, 0.175], ["N", 0.3333, 0.1667, 0.175], ["N", 0.5, 0.5, 0.175], ["N", 0.6667, 0.8333, 0.175], ["N", 0.5, 0.0, 0.175], ["N", 0.6667, 0.3333, 0.175], ["N", 0.8333, 0.6667, 0.175], ["N", 0.8333, 0.1667, 0.175], ["Ga", 0.0, 0.5, 0.2156], ["Ga", 0.1667, 0.8333, 0.2156], ["Ga", 0.0, 0.0, 0.2156], ["Ga", 0.1667, 0.3333, 0.2156], ["Ga", 0.3333, 0.6667, 0.2156], ["Ga", 0.3333, 0.1667, 0.2156], ["Ga", 0.5, 0.5, 0.2156], ["Ga", 0.6667, 0.8333, 0.2156], ["Ga", 0.5, 0.0, 0.2156], ["Ga", 0.6667, 0.3333, 0.2156], ["Ga", 0.8333, 0.6667, 0.2156], ["Ga", 0.8333, 0.1667, 0.2156], ["N", 0.1667, 0.6667, 0.2289], ["N", 0.3333, 1.0, 0.2289], ["N", 0.1667, 0.1667, 0.2289], ["N", 0.3333, 0.5, 0.2289], ["N", 0.5, 0.8333, 0.2289], ["N", 0.5, 0.3333, 0.2289], ["N", 0.6667, 0.6667, 0.2289], ["N", 0.8333, 1.0, 0.2289], ["N", 0.6667, 0.1667, 0.2289], ["N", 0.8333, 0.5, 0.2289], ["N", 0.0, 0.8333, 0.2289], ["N", 1.0, 0.3333, 0.2289], ["H", 0.3333, 1.0, 0.2501], ["H", 0.1667, 0.1667, 0.2501], ["H", 0.3333, 0.5, 0.2501], ["H", 0.5, 0.8333, 0.2501], ["H", 0.6667, 0.6667, 0.2501], ["H", 0.6667, 0.1667, 0.2501], ["H", 0.8333, 0.5, 0.2501], ["H", 0.0, 0.8333, 0.2501], ["H", 1.0, 0.3333, 0.2501], ["O", 0.9894, 0.7228, 0.7584], ["O", 0.0372, 0.511, 0.6214], ["Si", 0.6024, 0.4461, 0.8594], ["O", 0.7087, 0.1998, 0.8682], ["O", 0.3567, 0.4679, 0.7179], ["Si", 0.4499, 0.4919, 0.7454], ["Si", 0.4448, 0.1403, 0.83], ["O", 0.9558, 0.467, 0.9587], ["O", 0.3139, 0.9319, 0.6629], ["O", 0.3476, 0.495, 0.7696], ["Si", 0.167, 0.936, 0.9451], ["O", 0.827, 0.1222, 0.7077], ["O", 0.7859, 0.8199, 0.8448], ["O", 0.6615, 0.4638, 0.8897], ["Si", 0.9614, 0.1195, 0.6958], ["Si", 0.3602, 0.1707, 0.9078], ["Ho", 0.3047, 0.3961, 0.898], ["Si", 0.6708, 0.1692, 0.6306], ["O", 0.356, 0.7895, 0.9248], ["O", 0.3766, 0.2041, 0.6181], ["O", 0.1794, 0.0853, 0.6528], ["O", 0.4963, 0.9947, 0.9615], ["O", 0.0901, 0.96, 0.7893], ["O", 0.1945, 0.0538, 0.9679], ["O", 0.6571, 0.7244, 0.6664], ["O", 0.3266, 0.4345, 0.8201], ["Ho", 0.969, 0.6211, 0.6494], ["O", 0.0979, 0.3982, 0.7976], ["Si", 0.5991, 0.7336, 0.9149], ["O", 0.1675, 0.6501, 0.6696], ["O", 0.4757, 0.4876, 0.8626], ["O", 0.9804, 0.0166, 0.6177], ["Si", 0.673, 0.6834, 0.6349], ["O", 0.8565, 0.2271, 0.8233], ["Si", 0.2829, 0.7986, 0.6852], ["O", 0.6623, 0.8085, 0.6183], ["O", 0.4783, 0.574, 0.915], ["O", 0.6, 0.0249, 0.911], ["O", 0.3616, 0.683, 0.6227], ["O", 0.2654, 0.1858, 0.8844], ["O", 0.293, 0.3829, 0.668], ["Si", 0.0776, 0.1411, 0.6382], ["O", 0.7191, 0.556, 0.8375], ["Si", 0.971, 0.3899, 0.8165], ["Ho", 0.2052, 0.5064, 0.6453], ["Ho", 0.1651, 0.6108, 0.9351], ["O", 0.5795, 0.1279, 0.8195], ["O", 0.3445, 0.0117, 0.85], ["O", 0.2685, 0.0022, 0.9179], ["O", 0.6138, 0.4212, 0.686], ["Si", 0.765, 0.5016, 0.7007], ["O", 0.2911, 0.5543, 0.8634], ["O", 0.6143, 0.8027, 0.8845], ["Si", 0.9539, 0.8327, 0.7744], ["Si", 0.4057, 0.5537, 0.8424], ["O", 0.8098, 0.6709, 0.6239], ["O", 0.2712, 0.0912, 0.7497], ["O", 0.3572, 0.1395, 0.8028], ["O", 0.5947, 0.8305, 0.9401], ["Si", 0.1377, 0.5343, 0.8732], ["O", 0.9912, 0.7724, 0.8473], ["O", 0.4693, 0.3531, 0.7495], ["O", 0.6796, 0.3352, 0.9625], ["O", 0.8115, 0.1775, 0.6188], ["Si", 0.5054, 0.9122, 0.9348], ["Si", 0.2305, 0.1061, 0.7818], ["Ho", 0.8099, 0.5285, 0.77], ["Si", 0.8421, 0.719, 0.8335], ["O", 0.78, 0.2993, 0.9175], ["O", 0.9385, 0.9644, 0.6995], ["O", 0.8589, 0.4606, 0.6806], ["O", 0.7683, 0.428, 0.7303], ["O", 0.1071, 0.2422, 0.7103], ["O", 0.5363, 0.5366, 0.9656], ["O", 0.1525, 0.2944, 0.6212], ["Si", 0.7056, 0.1346, 0.8378], ["O", 0.744, 0.7298, 0.9215], ["O", 0.5186, 0.2948, 0.8444], ["O", 0.8473, 0.7281, 0.799], ["O", 0.8365, 0.6491, 0.9614], ["O", 0.1917, 0.229, 0.7841], ["O", 0.166, 0.8041, 0.9607], ["Si", 0.2362, 0.3878, 0.7917], ["O", 0.035, 0.4625, 0.8471], ["O", 0.2229, 0.8232, 0.7133], ["O", 0.518, 0.7097, 0.8335], ["O", 0.5379, 0.0218, 0.6172], ["Ho", 0.6147, 0.4686, 0.9342], ["O", 0.013, 0.8713, 0.9302], ["Si", 0.4091, 0.2062, 0.7312], ["O", 0.5389, 0.5278, 0.6242], ["Ho", 0.1674, 0.8765, 0.8725], ["O", 0.8244, 0.192, 0.9635], ["O", 0.2242, 0.5225, 0.97], ["O", 0.0489, 0.8247, 0.6699], ["Ho", 0.457, 0.331, 0.6521], ["O", 0.5127, 0.1932, 0.9013], ["O", 0.3382, 0.2287, 0.7026], ["Ho", 0.0484, 0.8507, 0.7163], ["Si", 0.2672, 0.3292, 0.6997], ["O", 0.3884, 0.2955, 0.9292], ["O", 0.9918, 0.1652, 0.6629], ["O", 0.1426, 0.674, 0.8846], ["Ho", 0.7097, 0.2256, 0.7024], ["O", 0.852, 0.8923, 0.969], ["O", 0.6632, 0.309, 0.6222], ["O", 0.6446, 0.1238, 0.6627], ["O", 0.6012, 0.6272, 0.7434], ["Ho", 0.7276, 0.7871, 0.7124], ["Si", 0.812, 0.3193, 0.9505], ["Si", 0.6505, 0.1788, 0.8993], ["O", 0.8847, 0.8752, 0.7501], ["Ho", 0.5315, 0.8643, 0.6469], ["O", 0.4295, 0.7981, 0.6852], ["Si", 0.649, 0.8293, 0.8517], ["Si", 0.1763, 0.9338, 0.6501], ["O", 0.8972, 0.4596, 0.7996], ["Si", 0.8607, 0.7893, 0.9458], ["O", 0.5177, 0.1578, 0.7243], ["O", 0.1395, 0.847, 0.6208], ["O", 0.6757, 0.9781, 0.8422], ["O", 0.1281, 0.4475, 0.9019], ["O", 0.8331, 0.6689, 0.7055]]}, "definitions": "The barrier for holes is the channel's valence edge less the insulator's, and that for electrons is the insulator's conduction edge less the channel's. By our own rule, the glass's valence edge passes over one filled level for every 20 anions, which in oxides usually puts it 0.2 to 0.7 eV under the highest, and with nitrogen can put it further. Its conduction edge passes over up to as many empty levels that are spread over fewer than ten atoms.", "run_times": ["r²SCAN and HSE06 on the channel's crystal in our DFT code (4 atoms): 11 s on 16 vCPUs (Intel Xeon).", "melt, quench and vibrations of the glass with PET-MAD, 6 runs (114 atoms): 1,840 to 2,635 s each on 4 vCPUs (AMD EPYC).", "r²SCAN relaxation of the glass in our DFT code, 6 runs (114 atoms): 258 to 457 s each on 16 vCPUs (Intel Xeon).", "levels of the glass in our DFT code, once with HSE06 and twice with dielectric-dependent PBE0, 6 runs (114 atoms): 359 to 662 s each on 16 vCPUs (Intel Xeon).", "melt and quench of the insulator on the channel with PET-MAD, 10 runs (291 atoms): 705 to 2,566 s each on 16 vCPUs (AMD EPYC, Intel Xeon).", "r²SCAN relaxation of the stack in our DFT code, 10 runs (381 atoms): 443 to 1,013 s each on 16 vCPUs (Intel Xeon)."]}